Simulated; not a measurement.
{"material": "amorphous SiO₂/largely crystalline HfO₂ with an oxide layer of 50% Li and 50% Sn, at 3.6×10¹⁴ cations/cm²", "family": "thinner and thicker dipole layers between amorphous silica and largely crystalline hafnia", "design": {"dopant": "Sn", "codopant": "Li", "share": 50, "cations": 4}, "added_cations_1e14_per_cm2": {"Li": 1.81, "Sn": 1.81}, "method": "Learned potentials made this structure. NEP89 quenched the two films, and PET-MAD relaxed them, and then, with every mass set to 25 u, melted the middle of the stack at 5000 K, held it at 3200 K for 4.5 ps, cooled it to 1400 K in 9 ps and then to 100 K, and relaxed it. r²SCAN at 500 eV (PAW, Γ point, dipole correction) then relaxed it for up to 12 steps, towards 0.12 eV/Å. Atoms tagged 0 stayed where the potentials put them, and those tagged 2 moved as one body. The undoped stacks' and crystalline oxides' values were calculated beforehand in the DFT code, with the same PAW files. A threshold shift is the vacuum step of a blank, which is the same stack with a layer of HfO₂, less this stack's. The blank's layer has as many cations as this one. What HSE06 adds to the blank is taken from a blank with eight. No cell was tested for whether bonds still join the silica to the hafnia.", "check_against_measurements": "At this dose the method failed its check. With La, Al and Y, mean shifts from the blank were 0.165 V off, where predicting no shift gives 0.166, though the three came out in the measured order. From the stack with no layer, which wasn't the check's zero, they were 0.05 V off. The measured values were interpolated or scaled from other doses, and the other elements and quantities are unchecked at this one. No measured shift was compared for Li. No measured shift was compared for Sn.", "limits": "There is no silicon channel, gate metal or fixed charge, and the layer was put at the interface by hand. The potentials have no explicit long-range electrostatics. PET-MAD's energies favour large dipoles more than r²SCAN's do, so it probably exaggerates differences between layers. The slab's free faces can set its gap. The melt's height is fixed by an assumed volume for each oxide, which the added thickness mostly repeats.", "note": "This is one small glass. Its step scatters from glass to glass by 0.6 to 1.2 V, depending on the layer, so only the mean of many is a prediction. A state's shares are as the DFT code divides it among the atoms, and another division would give other shares.", "zero_of_the_shifts": "The blank only adds HfO₂ to HfO₂, which should shift nothing, yet its vacuum step lies 0.21 ± 0.05 V from that of the stack with no layer, for an unknown cause. So the zero of these shifts is unsure by about that much, and those from the blank were mostly more negative than the measured ones.", "threshold_shift_of_all_cells_V": {"mean": -0.306, "standard_error": 0.077, "cells": 124, "mean_from_the_stack_with_no_layer": -0.094}, "r2SCAN": {"vacuum_step_hafnia_less_silica_eV": -1.647, "slab_gap_eV": 3.674, "highest_filled_state_shares": {"O": 0.94, "Si": 0.0, "Hf": 0.06, "Li": 0.0, "Sn": 0.0}, "lowest_empty_state_shares": {"O": 0.55, "Si": 0.04, "Hf": 0.08, "Li": 0.01, "Sn": 0.33}, "threshold_shift_V": 0.276, "largest_force_left_eV_per_angstrom": 0.144, "dopants": {"Li": {"effective_coordination_number": 2.84, "oxygen_bond_angstrom": 1.965, "share_of_its_oxygens_on_Si": 0.83, "share_of_its_oxygens_on_Hf": 0.33}, "Sn": {"effective_coordination_number": 4.73, "oxygen_bond_angstrom": 2.011, "share_of_its_oxygens_on_Si": 0.78, "share_of_its_oxygens_on_Hf": 0.22}}, "Si_O_Si_bridges": 39, "oxygens_on_one_Si": 18, "O_O_bonds": 0}, "structure_from_the_learned_potentials": {"cell_angstrom": [10.5, 10.5, 27.0], "elements": "O O O O O O O O O Si O O Si Si O Si Si Si O O O O O O O Si O O O O O Si O O O O O O O O O O Si Si Si O Si O O O Si O O O Si Si O O Si Si Si O Si O Si Si O O Si O Si Si O Hf O O O O O O O Hf Hf O O O Hf Hf O Hf O O O Hf Hf O Hf O O O Hf O O O O O O Hf O O O O Hf O O Hf O Hf Hf O O O O Hf O Hf O O O O O Hf O Hf Hf O Hf Hf O Hf O Hf O O Li Sn O Li Sn O O O O", "tags": "100100010010101110101101110110001101111000110010000000101110111110110000222121121221112121122211111112121211212221111122122112111222221221222122111111111", "positions_angstrom": [[1.85, 2.917, 9.899], [7.977, 2.748, 6.659], [0.426, 9.484, 7.241], [3.475, 7.71, 16.01], [2.584, 2.646, 5.531], [4.185, 0.449, 5.992], [9.515, 9.741, 5.054], [1.817, 5.517, 9.807], [2.039, 4.202, 7.557], [7.746, 1.691, 7.854], [7.387, 7.737, 13.828], [6.371, 1.012, 7.397], [2.621, 1.649, 9.21], [0.568, 9.525, 5.614], [2.436, 8.168, 13.689], [5.53, 5.698, 9.299], [0.975, 8.761, 13.332], [9.56, 9.828, 8.029], [7.087, 9.615, 9.53], [1.297, 8.131, 5.117], [8.558, 6.017, 9.951], [4.234, 1.847, 9.406], [8.597, 4.931, 5.417], [4.873, 6.97, 13.987], [7.607, 2.059, 9.444], [1.804, 4.242, 10.85], [0.085, 3.268, 6.029], [3.058, 4.313, 11.942], [5.934, 7.233, 9.019], [8.351, 9.051, 7.273], [9.152, 0.88, 7.859], [5.559, 10.349, 6.65], [4.532, 3.681, 14.269], [4.724, 9.13, 10.5], [2.138, 6.81, 7.293], [2.356, 0.404, 10.243], [9.681, 9.296, 9.581], [6.176, 1.174, 11.58], [0.054, 7.766, 12.476], [9.245, 4.48, 8.001], [2.243, 1.184, 7.683], [7.773, 6.522, 7.368], [7.614, 6.356, 11.228], [6.013, 7.957, 14.581], [9.147, 3.828, 6.493], [1.614, 5.299, 5.234], [5.13, 2.971, 15.659], [8.038, 7.598, 5.032], [1.598, 0.23, 5.281], [6.657, 4.666, 8.628], [1.607, 3.85, 6.039], [4.051, 5.562, 8.551], [10.165, 6.702, 6.397], [6.602, 9.758, 5.51], [7.628, 1.617, 11.021], [1.216, 6.734, 5.958], [9.95, 2.43, 14.261], [1.325, 4.024, 16.328], [5.71, 8.789, 9.274], [2.69, 1.112, 6.114], [3.342, 7.087, 14.527], [3.973, 0.786, 12.811], [8.311, 9.341, 10.533], [8.36, 5.694, 12.518], [3.134, 4.16, 13.593], [8.066, 5.465, 8.549], [6.096, 5.746, 10.918], [8.565, 0.242, 11.319], [8.619, 6.443, 5.995], [5.19, 9.317, 7.882], [2.451, 5.576, 8.305], [8.099, 9.102, 5.661], [5.38, 3.945, 20.151], [3.911, 7.445, 21.538], [2.615, 2.198, 21.914], [8.948, 5.716, 17.917], [5.057, 9.195, 21.964], [9.19, 8.922, 18.106], [1.042, 7.202, 16.491], [7.91, 3.946, 19.961], [3.955, 2.879, 16.808], [6.497, 5.695, 20.442], [1.246, 2.198, 20.439], [5.442, 1.422, 15.323], [9.848, 5.313, 14.582], [3.831, 5.634, 17.774], [1.247, 9.197, 20.436], [9.504, 3.893, 12.969], [10.308, 2.195, 21.965], [5.807, 10.11, 16.339], [2.707, 5.592, 14.277], [2.616, 9.2, 21.911], [2.614, 5.701, 21.912], [3.91, 0.445, 21.541], [7.578, 4.033, 17.775], [4.238, 10.391, 17.524], [2.717, 4.024, 17.834], [1.604, 2.218, 18.289], [9.339, 3.436, 16.911], [7.684, 0.159, 16.171], [10.383, 5.51, 16.617], [2.66, 7.447, 19.954], [1.579, 9.192, 18.108], [5.055, 5.694, 21.964], [8.258, 2.808, 11.896], [7.865, 5.698, 21.918], [7.128, 2.107, 18.326], [8.343, 0.382, 17.954], [0.13, 3.947, 20.152], [6.306, 7.921, 16.208], [0.131, 7.447, 20.151], [10.309, 9.197, 21.964], [9.161, 7.446, 21.544], [6.395, 3.829, 16.183], [10.221, 0.564, 17.039], [9.215, 7.146, 13.939], [5.496, 9.484, 14.441], [10.478, 8.93, 16.636], [3.909, 3.944, 21.542], [7.911, 0.446, 19.959], [6.735, 9.351, 18.286], [7.867, 2.198, 21.919], [7.912, 7.445, 19.96], [0.216, 2.323, 16.032], [1.316, 5.638, 18.336], [6.498, 2.197, 20.444], [2.052, 2.954, 13.911], [7.884, 7.998, 11.326], [6.578, 5.775, 18.351], [2.66, 0.447, 19.955], [5.382, 0.447, 20.152], [9.163, 0.445, 21.542], [0.132, 0.446, 20.148], [1.246, 5.698, 20.438], [2.671, 7.182, 17.762], [5.057, 2.196, 21.968], [6.498, 9.196, 20.441], [2.467, 0.477, 17.725], [5.384, 7.446, 20.151], [9.16, 3.946, 21.545], [7.866, 9.199, 21.917], [7.678, 7.43, 17.746], [2.658, 3.947, 19.957], [10.308, 5.697, 21.966], [0.734, 10.254, 10.835], [4.388, 0.528, 10.9], [0.454, 4.211, 11.729], [5.739, 0.728, 13.561], [2.354, 1.018, 13.786], [1.884, 0.754, 15.692], [9.052, 7.385, 16.048], [1.191, 10.272, 12.746], [10.449, 8.939, 14.603]]}, "structure_after_r2SCAN": {"cell_angstrom": [10.5, 10.5, 27.0], "elements": "O O O O O O O O O Si O O Si Si O Si Si Si O O O O O O O Si O O O O O Si O O O O O O O O O O Si Si Si O Si O O O Si O O O Si Si O O Si Si Si O Si O Si Si O O Si O Si Si O Hf O O O O O O O Hf Hf O O O Hf Hf O Hf O O O Hf Hf O Hf O O O Hf O O O O O O Hf O O O O Hf O O Hf O Hf Hf O O O O Hf O Hf O O O O O Hf O Hf Hf O Hf Hf O Hf O Hf O O Li Sn O Li Sn O O O O", "tags": "100100010010101110101101110110001101111000110010000000101110111110110000222121121221112121122211111112121211212221111122122112111222221221222122111111111", "positions_angstrom": [[1.661, 2.895, 9.888], [7.977, 2.748, 6.659], [0.426, 9.484, 7.241], [2.962, 7.667, 16.073], [2.584, 2.646, 5.531], [4.185, 0.449, 5.992], [9.515, 9.741, 5.054], [1.755, 5.508, 9.777], [2.039, 4.202, 7.557], [7.746, 1.691, 7.854], [6.87, 7.657, 13.731], [6.371, 1.012, 7.397], [2.512, 1.661, 9.221], [0.568, 9.525, 5.614], [1.938, 8.17, 13.811], [5.512, 5.7, 9.27], [0.556, 8.917, 13.437], [9.56, 9.828, 8.029], [7.051, 9.63, 9.526], [1.297, 8.131, 5.117], [8.492, 6.046, 9.961], [4.106, 1.909, 9.472], [8.597, 4.931, 5.417], [4.319, 6.86, 13.987], [7.556, 2.039, 9.439], [1.589, 4.238, 10.813], [0.085, 3.268, 6.029], [2.752, 4.322, 11.991], [5.931, 7.244, 9.021], [8.351, 9.051, 7.273], [9.152, 0.88, 7.859], [5.559, 10.349, 6.65], [3.956, 3.702, 14.425], [4.668, 9.131, 10.489], [2.138, 6.81, 7.293], [2.244, 0.376, 10.2], [9.634, 9.311, 9.592], [6.053, 1.124, 11.574], [-0.354, 7.977, 12.503], [9.245, 4.48, 8.001], [2.243, 1.184, 7.683], [7.773, 6.522, 7.368], [7.471, 6.395, 11.173], [5.49, 7.862, 14.469], [9.147, 3.828, 6.493], [1.614, 5.299, 5.234], [4.368, 2.834, 15.76], [8.038, 7.598, 5.032], [1.598, 0.23, 5.281], [6.657, 4.666, 8.628], [1.607, 3.85, 6.039], [4.051, 5.562, 8.551], [10.165, 6.702, 6.397], [6.602, 9.758, 5.51], [7.496, 1.601, 11.014], [1.216, 6.734, 5.958], [9.407, 2.538, 14.28], [0.674, 3.996, 16.314], [5.68, 8.799, 9.284], [2.69, 1.112, 6.114], [2.808, 7.036, 14.575], [3.708, 0.886, 12.731], [8.265, 9.359, 10.536], [8.129, 5.728, 12.494], [2.622, 4.155, 13.616], [8.066, 5.465, 8.549], [5.981, 5.737, 10.89], [8.481, 0.262, 11.337], [8.619, 6.443, 5.995], [5.19, 9.317, 7.882], [2.451, 5.576, 8.305], [8.099, 9.102, 5.661], [4.602, 3.92, 20.154], [3.133, 7.421, 21.541], [1.837, 2.174, 21.916], [8.255, 5.713, 17.873], [4.279, 9.17, 21.967], [8.398, 8.92, 18.08], [0.428, 7.211, 16.49], [7.132, 3.922, 19.964], [3.299, 2.819, 17.004], [5.719, 5.67, 20.445], [0.468, 2.173, 20.442], [4.181, 1.237, 15.267], [9.452, 5.426, 14.547], [3.092, 5.608, 17.814], [0.47, 9.172, 20.439], [9.255, 3.966, 12.91], [9.53, 2.17, 21.968], [4.949, 9.816, 16.373], [2.129, 5.569, 14.303], [1.838, 9.175, 21.914], [1.836, 5.676, 21.915], [3.132, 0.42, 21.544], [6.906, 3.976, 17.776], [3.444, 10.146, 17.599], [1.972, 4.004, 17.87], [0.804, 2.2, 18.295], [8.672, 3.454, 16.891], [6.59, 0.337, 16.197], [9.748, 5.5, 16.6], [1.882, 7.422, 19.957], [0.795, 9.209, 18.144], [4.277, 5.67, 21.967], [8.055, 2.857, 11.847], [7.087, 5.673, 21.921], [6.403, 2.096, 18.394], [7.478, 0.348, 17.911], [-0.648, 3.923, 20.155], [5.744, 7.812, 16.117], [-0.647, 7.423, 20.154], [9.531, 9.172, 21.967], [8.383, 7.422, 21.547], [5.769, 3.474, 16.204], [9.324, 0.528, 16.942], [8.77, 7.232, 13.898], [4.912, 9.371, 14.368], [9.777, 8.927, 16.666], [3.131, 3.92, 21.545], [7.133, 0.422, 19.962], [5.936, 9.267, 18.251], [7.089, 2.174, 21.922], [7.134, 7.421, 19.963], [-0.442, 2.278, 16.044], [0.586, 5.63, 18.34], [5.72, 2.172, 20.447], [1.605, 2.891, 13.859], [7.752, 8.024, 11.327], [5.868, 5.713, 18.322], [1.882, 0.422, 19.958], [4.604, 0.422, 20.155], [8.385, 0.42, 21.545], [-0.646, 0.422, 20.151], [0.468, 5.674, 20.441], [1.998, 7.188, 17.78], [4.279, 2.171, 21.971], [5.72, 9.172, 20.444], [1.758, 0.462, 17.792], [4.606, 7.421, 20.154], [8.382, 3.921, 21.548], [7.088, 9.174, 21.92], [7.012, 7.356, 17.73], [1.88, 3.922, 19.96], [9.53, 5.672, 21.969], [0.655, 10.395, 10.988], [4.246, 0.517, 10.895], [0.197, 4.26, 11.634], [5.371, 0.648, 13.629], [2.307, 1.045, 14.05], [1.268, 0.79, 15.799], [8.449, 7.405, 16.008], [0.983, 10.406, 12.962], [9.943, 9.04, 14.654]]}, "run_times": ["melt and quench of 2 cells with the learned potential PET-MAD, 64 runs (153 atoms): 2,410 to 6,810 s each on 4 vCPUs (AMD EPYC, Intel Xeon).", "r²SCAN relaxation, 128 runs (153 atoms): 100 to 807 s each on 16 vCPUs (AMD EPYC, Intel Xeon).", "HSE06 single point, 4 runs (153 atoms): 536 to 932 s each on 16 vCPUs (AMD EPYC, Intel Xeon)."]}